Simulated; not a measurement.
{"formula": "Mg2NbRh3", "space_group": "P-3m1", "property": "surface energy and work function", "of": {"face": "(1 0 -1 0)", "termination": "MgRh, with NbRh at 1.27 Å beneath it as cut"}, "method": {"name": "r²SCAN on a slab", "program": "dft", "known_error": "In our r²SCAN tests, work functions were 0.2 eV too low on average and up to 0.7 (37 faces of 16 crystals), and five elements' mean surface energies within 21% of measurement; compounds' are untested."}, "notes": ["The surface stress is rough: in our test on one face of a metal, it went from 0.8 to 1.9 N/m with the mesh and the thickness.", "The cut breaks 25.3 Mg–Rh (2.67 to 2.75 Å), 16.9 Rh–Rh (3.03 to 3.15 Å), 8.4 Mg–Mg (3.03 Å), 8.4 Mg–Nb (3.15 Å) and 8.4 Nb–Rh (2.67 Å) bonds per nm², for the two new faces together.", "The slab is bare and stoichiometric. A learned potential (PET-OMat) chose its cut and starting positions, from which r²SCAN relaxed it. A reconstruction may have been missed, and no other thickness was tried."], "values": {"surface_energy_J_per_m2": 2.0, "work_function_eV": 3.89, "tensile_surface_stress_averaged_over_directions_N_per_m": 2.2, "outer_atoms_move_out_from_slab_middle_A": {"Mg": 0.09, "Rh": -0.22}}, "structure": {"cell": {"a": 4.4, "c": 5.39}, "sites": [["Mg", "2d", "1/3", "2/3", 0.3465], ["Nb", "1a", 0, 0, 0], ["Rh", "1b", 0, 0, 0.5], ["Rh", "2d", "1/3", "2/3", 0.8468]], "relaxed_in": "r²SCAN", "starting_structure": "a guess, made by putting other elements into another crystal's structure, and relaxing or resizing it with learned potentials", "slab": {"atoms": 24, "thickness_A": 15.2, "surface_cell": {"a": 4.4, "b": 5.39, "gamma": 90.0}}}, "ground_state": {"method": "r²SCAN", "program": "dft", "energy_above_hull_meV_per_atom": 0, "magnetic_order": "none"}, "run_times": {"this_property": ["The learned potential PET-OMat, first guess at the structure, which DFT may not use (6 atoms): 10 s on 4 vCPUs (AMD EPYC).", "The learned potential PET-OMat, screening and relaxations of candidate slabs, 3 runs (at most 112 atoms): from 27 s (1 face) to 90 s (14 faces) on 16 vCPUs, summing to 2.4 min.", "r²SCAN relaxation in a fixed cell, 4 runs (cell with vacuum): from 26 s (30 atoms, 36 k-points, 5 steps) to 29 s (18 atoms, 81 k-points, 6 steps) on 16 vCPUs, summing to 1.9 min.", "r²SCAN single point, 5 runs: from 12 s (18 atoms, 169 k-points, cell with vacuum) to 1.9 min (36 atoms, 104 k-points, cell with vacuum) on 16 vCPUs, summing to 3.4 min.", "r²SCAN single point, 3 runs (6 atoms): from 22 s (13×13×13 k-mesh) to 1.9 min (2,574 k-points) on 4 vCPUs (Intel Xeon), summing to 3.8 min.", "Together these used 2.3 vCPU-hours.", "These runs were for 4 cuts of its faces together."]}}